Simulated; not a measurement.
{"formula": "BaTiO3", "space_group": "R3m", "property": "a dopant's or impurity's charge states, levels and formation energy", "of": {"defect": "Sc on Ba's site"}, "series": ["Guests on Ba's site in BaTiO3 (R3m)", "Sc on Ba's site in different crystals"], "results": {"r²SCAN": {"method": {"name": "r²SCAN supercell at one k-point, searched from several starting structures in PBEsol, corrected for its size, and set against HSE06's band edges, with the energies of the states that are stable or nearly so from a larger supercell of 130 atoms", "program": "VASP 6.6.1 for the supercells and the alignment of the band edges, and our DFT code for the host's permittivities, gap in HSE06 and competing phases, with our own scripts for the search, the relaxations and the size correction", "known_error": "As it's run here, 16 levels of single donors were 0.12 eV from measured ones on average, or 39% of their mean depth. It gave no value for 4 more, which may be the harder ones. The tests of the method as it's run here weren't blind: the calculation, and our rules for which values count, were refined after results on those cases had been seen, though nothing was fitted to them. With earlier builds and no larger supercell, a blind test missed our pass mark on 20 donors, whose depths were 0.15 eV from measured ones on average (75% of the mean depth). Formation energies were checked only for 8 interstitial 3d metals in Si, and were 0.43 eV (16%) from measured ones on average, and mostly too low.", "formation_energies": "They are VASP's, all raised by 0.07 eV, which is our DFT code's difference from it on single points at a charge of +1, each with its own elements. That is because VASP's PAW files here are lighter."}, "values": {"host_band_gap_in_HSE06_eV": 3.96, "stable_charges": [1, 0], "further_charges_may_be_stable": true, "transition_levels": [{"charges": "+1/0", "above_valence_band_eV": null, "below_conduction_band_eV": null}], "formation_energy_with_fermi_level_at_valence_band_top_eV": {"+1": -1.79, "0": null}, "formation_energy_with_fermi_level_in_mid_gap_eV": 0.19, "growth_for_these_energies": {"favours_the_defect": "most", "chemical_potentials_from_elements_at_0_K_eV": {"Sc": -2.98, "Ba": -2.32}, "in_equilibrium_with": ["solid Ba₂Ti₁₃O₂₂ from the Materials Project", "solid Ba₂Ti₆O₁₃ from the Materials Project", "solid Sc₂O₃ from the Materials Project"]}, "unpaired_electrons": {"+1": 0, "0": 1}}, "bader_charges": {"method": "Bader's partition of r²SCAN's density in our DFT code, on VASP's structures and spins, in units of e. They are usually much smaller than formal charges.", "by_the_cell's_charge": {"+1": {"guest": 2.08, "atom_that_it_replaces": 1.58, "nearest_neighbours": [{"element": "O", "count": 4, "mean_charge": -1.32, "in_the_perfect_crystal": -1.29}]}}}, "second_code": {"method": "Our DFT code repeated the stable states in r²SCAN as single points on VASP's structures and spins, with its own PAW files and its own energies of the elements. It then searched each for a lower electronic state, with the spin free and the atoms held. The structures, the band edges, any change in a larger supercell and any hydrogen-like estimate are taken from the first calculation, so those aren't checked. For a localised carrier only the closed shell at its structure was repeated, since its energy is taken from that.", "formation_energy_from_the_elements_in_mid_gap": {"VASP_eV": -0.54, "dft_eV": -0.47, "difference_as_percent": 13.7}, "search_by_charge": {"+1": "It found no state more than 0.05 eV lower."}}}, "HSE06": {"method": {"name": "HSE06 supercell at one k-point, with the atoms relaxed from where r²SCAN left them after a search in PBEsol, and corrected for its size, with r²SCAN's changes of energy in a larger supercell of 130 atoms", "program": "Our DFT code, after the semilocal runs in VASP 6.6.1, with our own scripts for the search, the relaxations and the size correction", "known_error": "As it's run here, 19 levels of single donors were 0.10 eV from measured ones on average, or 32% of their mean depth. It gave no value for 1 more, which may be the harder ones. The tests of the method as it's run here weren't blind: the calculation, and our rules for which values count, were refined after results on those cases had been seen, though nothing was fitted to them. With an earlier build of VASP, no larger supercell and the atoms held, a blind test missed our pass mark on 20 donors, whose depths were 0.13 eV from measured ones on average (59% of the mean depth)."}, "values": {"host_band_gap_eV": 4.16, "stable_charges": [1, 0], "further_charges_may_be_stable": true, "transition_levels": [{"charges": "+1/0", "above_valence_band_eV": 3.56, "below_conduction_band_eV": 0.6}]}}, "DD-RSH-CAM": {"method": {"name": "DD-RSH-CAM supercell at one k-point, with the atoms relaxed from where r²SCAN left them after a search in PBEsol, and corrected for its size, with r²SCAN's changes of energy in a larger supercell of 130 atoms", "program": "Our DFT code, after the semilocal runs in VASP 6.6.1, with our own scripts for the search, the relaxations and the size correction", "known_error": "As it's run here, 20 levels of single donors were 0.15 eV from measured ones on average, or 50% of their mean depth, and mostly too deep. The tests of the method as it's run here weren't blind: the calculation, and our rules for which values count, were refined after results on those cases had been seen, though nothing was fitted to them. With an earlier build of VASP, no larger supercell and the atoms held, a blind test missed our pass mark on 17 donors, whose depths were 0.19 eV from measured ones on average (79% of the mean depth)."}, "values": {"host_band_gap_eV": 5.19, "stable_charges": [1, 0], "further_charges_may_be_stable": true, "transition_levels": [{"charges": "+1/0", "above_valence_band_eV": 3.85, "below_conduction_band_eV": 1.34}]}}}, "formation_energy_from_the_elements_in_mid_gap": {"about": "The guest comes from its element at 0 K, and any atom that it replaces returns to its own, so no compound limits their chemical potentials. The Fermi level is in the middle of HSE06's gap, and each method has its own lowest charge there. The elements have r²SCAN's structures and magnetic orders in each method, but for weak moments and moves worth under 0.05 eV, and any change that r²SCAN found in a larger supercell is added in each. Unless it's noted otherwise, the r²SCAN and rev-vdW-DF2 values are VASP's, shifted by our DFT code's difference from it on single points in r²SCAN. The HSE06 value comes from the same code and supercells as its levels, with no dispersion forces. The rev-vdW-DF2 value comes from single points in VASP on r²SCAN's structures and spins, at each charge within 0.5 eV of the lowest in r²SCAN. HSE06's and rev-vdW-DF2's formation energies haven't been checked against measurements. HSE06's value rests on elemental Sc, and a hybrid is poorly suited to a metal with partly filled d bands.", "r²SCAN": {"program": "VASP, shifted towards our DFT code", "charge": 1, "energy_eV": -0.47}, "HSE06": {"program": "our DFT code", "charge": 1, "energy_eV": -0.72, "by_charge_with_fermi_level_at_valence_band_top_eV": {"+1": -2.8, "0": 0.76}}, "rev-vdW-DF2": {"program": "VASP, shifted towards our DFT code", "charge": 1, "energy_eV": -0.18}, "agreement": {"on_the_sign": "they agree", "spread_eV": 0.54, "spread_as_percent_of_the_mean_size": 118}}, "explaining_quantities": {"about": "These are for the first supercell, and the charges that came out stable, except those whose energy is only an estimate. Each functional relaxes from the last one's structure, and stops once it's predicted to gain under 8 meV more (16 in r²SCAN, after its first step), so distances may be a few hundredths of an Å off its own minimum, or still the last one's. One k-point can split bonds that should be equal, by as much as 6% for a soft centre in a narrow gap, and so a splitting of that size doesn't show a real distortion. A guest's move off its site may be false too. Orbitals are Kohn–Sham ones at the supercell's one k-point, which misses the band edges, and count from that functional's own valence-band top with no correction for the cell's charge, so they aren't transition levels. The nearest atoms needn't all be bonded.", "host_band_edges_on_r²SCAN's_structure_with_the_mean_potentials_aligned": {"r²SCAN": {"valence_band_top_eV": 0.0, "conduction_band_bottom_eV": 2.83}, "HSE06": {"valence_band_top_eV": -0.73, "conduction_band_bottom_eV": 3.23}}, "host_static_permittivity_in_r²SCAN_principal_values": [23.8, 46.5, 46.5], "r²SCAN": {"moments_and_shares": "within VASP's atomic spheres", "nearest_atoms_of_the_replaced_atom_Å": {"O": [2.79, 2.79, 2.8, 2.84, 2.84, 2.84, 2.84, 2.84, 2.85, 2.91, 2.91, 2.91]}, "by_charge": {"+1": {"nearest_atoms_Å": {"O": [2.09, 2.1, 2.1, 2.11, 2.94, 2.96, 2.97, 2.98], "Ti": [3.13, 3.14, 3.17, 3.19]}, "guest_off_its_site_Å": 0.86, "largest_move_of_a_host_atom_Å": 0.22, "the_cell's_moment_μB": 0, "highest_filled_orbital": {"eV": -0.14, "percent_on_the_guest": 0}, "lowest_empty_orbital": {"eV": 2.76, "percent_on_the_guest": 0}}, "0": {"is_settled": false, "nearest_atoms_Å": {"O": [2.07, 2.08, 2.11, 2.12, 2.89, 2.96, 2.96, 3.05], "Ti": [3.12, 3.15, 3.15, 3.16]}, "guest_off_its_site_Å": 0.87, "largest_move_of_a_host_atom_Å": 0.21, "percent_of_the_trapped_carrier_on_the_guest": 1}}}, "HSE06": {"moments_and_shares": "Hirshfeld's and Voronoi's, in our DFT code", "nearest_atoms_of_the_replaced_atom_Å": {"O": [2.77, 2.77, 2.77, 2.84, 2.84, 2.84, 2.84, 2.84, 2.85, 2.93, 2.93, 2.94]}, "by_charge": {"+1": {"nearest_atoms_Å": {"O": [2.06, 2.06, 2.07, 2.08, 2.96, 3.0, 3.01, 3.01], "Ti": [3.09, 3.12, 3.15, 3.21]}, "guest_off_its_site_Å": 0.91, "largest_move_of_a_host_atom_Å": 0.21, "the_cell's_moment_μB": 0, "highest_filled_orbital": {"eV": -0.13, "percent_on_the_guest": 0}, "lowest_empty_orbital": {"eV": 4.2, "percent_on_the_guest": 1}}, "0": {"nearest_atoms_Å": {"O": [2.05, 2.05, 2.08, 2.09, 2.94, 3.0, 3.0, 3.1], "Ti": [3.08, 3.14, 3.15, 3.15]}, "guest_off_its_site_Å": 0.91, "largest_move_of_a_host_atom_Å": 0.23, "the_cell's_moment_μB": 1, "moment_on_the_guest_μB": 0.01, "highest_filled_orbital": {"eV": 2.6, "percent_on_the_guest": 1}, "lowest_empty_orbital": {"eV": 4.24, "percent_on_the_guest": 0}}}}, "DD-RSH-CAM": {"moments_and_shares": "Hirshfeld's and Voronoi's, in our DFT code", "nearest_atoms_of_the_replaced_atom_Å": {"O": [2.77, 2.77, 2.77, 2.84, 2.84, 2.84, 2.84, 2.84, 2.85, 2.94, 2.94, 2.94]}, "by_charge": {"+1": {"nearest_atoms_Å": {"O": [2.05, 2.05, 2.06, 2.08, 2.96, 3.01, 3.01, 3.02], "Ti": [3.09, 3.11, 3.15, 3.21]}, "guest_off_its_site_Å": 0.92, "largest_move_of_a_host_atom_Å": 0.22, "the_cell's_moment_μB": 0, "highest_filled_orbital": {"eV": -0.15, "percent_on_the_guest": 0}, "lowest_empty_orbital": {"eV": 5.24, "percent_on_the_guest": 1}}, "0": {"nearest_atoms_Å": {"O": [2.04, 2.04, 2.07, 2.08, 2.93, 2.99, 3.0, 3.13], "Ti": [3.06, 3.14, 3.14, 3.15]}, "guest_off_its_site_Å": 0.92, "largest_move_of_a_host_atom_Å": 0.25, "the_cell's_moment_μB": 1, "moment_on_the_guest_μB": 0.01, "highest_filled_orbital": {"eV": 2.04, "percent_on_the_guest": 1}, "lowest_empty_orbital": {"eV": 5.29, "percent_on_the_guest": 0}}}}}, "structure": {"host": {"relaxed_in": "r²SCAN", "relaxed_by": "our DFT code", "cell": {"a": 5.68, "c": 6.994}, "sites": [["Ba", "3a", 0, 0, 0], ["Ti", "3a", 0, 0, 0.4865], ["O", "9b", 0.1634, 0.8366, 0.3496]], "starting_structure": "a measured one from the Crystallography Open Database"}, "defect_in_r²SCAN": {"supercell_vectors_Å": [[-5.68, 6.558, -4.663], [2.84, 8.198, 4.663], [5.68, 6.558, -4.663]], "the_16_nearest_atoms_from_the_guest_by_charge_Å": {"+1": [["O", 2.0, 0.34, 0.5], ["O", 0.7, 1.09, -1.65], ["O", 0.71, -1.91, 0.51], ["O", -0.61, -1.17, -1.64], ["O", 0.72, 2.8, 0.54], ["O", 0.72, -0.43, 2.84], ["O", -2.08, -2.05, 0.55], ["O", -2.08, 1.19, -1.77], ["Ti", 2.28, -1.37, 1.66], ["Ti", 2.29, 2.02, -0.74], ["Ti", -0.62, -3.02, -0.73], ["Ti", -0.61, 0.34, -3.11], ["Ba", 2.29, -1.33, -1.93], ["O", -2.08, 2.84, 0.52], ["O", -3.5, 0.36, 0.52], ["O", -0.66, 2.0, 2.88]], "0, not settled": [["O", 1.99, 0.36, 0.47], ["O", 0.69, -1.9, 0.47], ["O", 0.68, 1.13, -1.65], ["O", -0.65, -1.15, -1.66], ["O", 0.68, -0.4, 2.78], ["O", -2.1, -2.02, 0.53], ["O", 0.71, 2.82, 0.52], ["O", -2.11, 1.23, -1.83], ["Ti", 2.29, -1.32, 1.65], ["Ti", 2.27, 2.05, -0.75], ["Ti", -0.64, -3.0, -0.74], ["Ti", -0.62, 0.37, -3.08], ["Ba", 2.28, -1.32, -1.96], ["O", -0.69, 2.03, 2.86], ["O", -3.52, 0.39, 0.49], ["O", -2.1, 2.86, 0.49]]}}}, "notes": {"on all the methods": ["Charges from +1 to −1 were calculated, in a supercell of 60 atoms whose images lie 9.8 Å apart. There, at one mean-value k-point, away from Γ, VASP relaxed 27 defect structures with PBEsol, and then, with r²SCAN, the best at each charge that the defect held. A relaxation stops, often at its first step in the second functional, once it is predicted to gain under 4 meV more in the first or 8 meV in the second (16 after its first step), and that gain is counted. One that runs out of steps may have up to 50 meV left. The size correction (after Kumagai and Oba) uses a static permittivity of 24 to 47 by axis. Of the structures in PBEsol, 12 began from random distortions, at a charge of +1. Where PBEsol left other forms near the best there, the lowest few were relaxed in r²SCAN too. That stage found no clearly lower state that is counted.", "Only the nearest neighbours are listed, so longer bonds may be left out.", "Every value leaves out spin–orbit coupling, which in r²SCAN hardly changes the host's gap.", "The host was relaxed with its symmetry kept. On a coarser k-mesh that both codes took, VASP's gap with the supercell's PAW files differs from our DFT code's in HSE06 by −0.079 eV (−2.0%), and in DD-RSH-CAM by −0.089 eV (−1.8%). The conduction-band bottom is set by our DFT code's gap, so depths below it from VASP's cells would change by as much against VASP's own.", "DD-RSH-CAM's share of exact exchange comes from the electronic permittivity in r²SCAN, and wasn't made self-consistent. Fitted to the screening in the random-phase approximation on r²SCAN's bands, its inverse range is 1.46 Å⁻¹.", "The search can still miss a lower structure. In 91 settled defects of a random sample, twelve further random starting structures at each charge that they held lowered the least energy at some Fermi level by over 0.1 eV in 11, in r²SCAN's first supercell. The median of those falls was 0.4 eV (17% of the gap), and the largest 1.9 eV. Counting unstable charges too, 27 of 424 states fell by over 0.1 eV. This record's values include no such further random structures.", "To scale any error here, 0.1 eV is 2.5% of this crystal's gap in HSE06. The tests and other runs of ours that the methods' notes cite mostly used earlier builds of the programs."], "on r²SCAN": ["Aligned by the mean electrostatic potential, HSE06's valence-band top lies 0.73 eV below r²SCAN's, and its conduction-band bottom 0.41 eV above r²SCAN's, whose gap is 2.83 eV with the supercell's settings. Unless it is said below, a deep level stays put while those edges move, so its depth changes by that edge's shift.", "With r²SCAN, VASP also relaxed the states that are stable or nearly so in a larger supercell, of 130 atoms whose images lie 12.7 Å apart, and corrected them likewise. That changed their energies by +0.04 eV at +1 and −0.03 eV at 0 with the electron trapped. The results include those changes, while the structures and the relaxation that follows a capture are the first cell's. Any other charge takes the change of the nearest one that was repeated without a trapped carrier. Counting from the valence-band top, the first cell alone gave (+1/0) at 3.69 eV. Not all of that is settled.", "It isn't known whether the defect can turn negative.", "At a charge of +1, it has 7 O at 2.09 to 2.97 Å, where Ba had 12 O at 2.78 to 2.93 Å (of which 5 O are now 2.98 to 3.59 Å away), and lies 0.9 Å off the site. At a charge of 0 the defect has the localised electron. 41% of its orbital is on one Ti, with 36% in all on three more Ti, up to 5.7 Å away. The first Ti's 6 bonds to O, of 1.86 to 2.17 Å, change by between −0.04 and +0.11 Å.", "The following capture's numbers are only for information, and aren't settled, since the energy of one of its two charges isn't. At a charge of 0 the defect can capture a hole from the valence-band top, which frees 3.62 eV. The atoms then move, by 1.6 amu^½ Å in mass-weighted distance, and give 0.46 eV to phonons, so the emission peaks at 3.16 eV. Of that relaxation, 0.27 eV is the correction for the cell's size, mostly for the ions' polarisation beyond it. The motion and its forces are only those within the cell. By the forces that set off that motion, the phonons' mean energy is 67 meV, and so the Huang–Rhys factor is 6.9. That makes the band 0.41 eV wide at half its height in the cold, and 0.45 eV at 300 K. The two states' parabolas cross 5.4 eV up, which is the classical barrier to capture without light. Any error in HSE06's gap passes into these energies.", "Where Sc has a partly filled d or f shell, its levels are less sure, since r²SCAN misplaces such a shell. At a charge of −1 the extra electrons spread widely from each of the search's usual starting structures that settled in PBEsol, whose conduction band lies too low. So four distorted starting structures were relaxed again at a k-point where that band lies 0.08 eV higher. None gave a settled structure with those electrons localised in the gap. A DX centre isn't ruled out.", "At a charge of 0 the electron is loosely trapped. In our tests such ones came out up to 1.1 eV deeper than in HSE06, so that charge's energy and levels aren't settled.", "These numbers aren't settled, and are only for information. With the Fermi level at the valence-band top, the formation energy came out at 1.83 eV at a charge of 0. A localised carrier's energy is from an orbital of the distorted cell without it, and moves with its band edge from r²SCAN to HSE06. Counted from the valence-band top, the runs put the level (+1/0) at 3.62 eV.", "O₂ is taken as no richer than at 1000 K and 1 bar, and all else is at 0 K. With the Fermi level less than 1.79 eV above the valence-band top its energy is below zero, so it would form until it had pushed the Fermi level back.", "In such a compound of Ti, HSE06's gap may be too wide as well as too narrow, and the levels' depths err with it. The edges' error also passes into the formation energies of charged states, and of those with a shallow or localised carrier.", "The chemical potentials rest on energies at 0 K in r²SCAN, by our DFT code, of the elements, the host and any competing phases, each relaxed within its symmetry and searched for lower magnetic states in small cells. Those phases were picked from lists of known and predicted crystals by earlier calculations and learned potentials' estimates, so one may have been missed. Unmeasured cells that seem to be only the host with a little of the guest weren't counted."], "on HSE06": ["Our DFT code then relaxed the perfect cell and two of the defect's structures in HSE06, on the same lattice. The perfect cell's atoms moved by up to 0.04 Å, which gained 0.23 eV, and the defect's structures were given the same moves beforehand. The valence-band top and the gap of 4.16 eV are HSE06's by our DFT code for the crystal's own cell, whose atoms were relaxed likewise, but on a k-mesh and with its symmetry kept. That widened the gap by 0.20 eV.", "At each structure's end our DFT code searched for a lower electronic state, with the net spin free. The atoms were held in that search, so it can miss a state that is lower only once they have moved. For the states that count it found none more than 0.03 eV lower.", "With r²SCAN, VASP also relaxed the states that are stable or nearly so in a larger supercell, of 130 atoms whose images lie 12.7 Å apart, and corrected them likewise. That changed their energies by +0.04 eV at +1 and −0.03 eV at 0. HSE06 wasn't run in that cell, and its energies at those charges are given the same changes. Any other charge takes the change of the nearest one that was repeated without a trapped carrier. Where its own electron is spread and not trapped, that state takes the change of the one without it.", "No negative state was found to be stable in the gap (but no starting structure put a second electron into the first one's distortion).", "Counting from the valence-band top, the study from r²SCAN's energies, in HSE06's gap of 3.96 eV on r²SCAN's structure, has (+1/0) at 3.62 eV. That study's energy at a charge of 0 isn't plain r²SCAN's, whose self-interaction tends to spread a carrier. The trapped electron's energy is taken from its orbital, as calculated in the same structure without that carrier. Not all of that study's levels are settled.", "At a charge of +1, it has 7 O at 2.06 to 3.01 Å, where Ba had 12 O at 2.75 to 2.95 Å (of which 5 O are now 3.00 to 3.65 Å away), and lies 0.9 Å off the site. At a charge of 0, with one unpaired electron and 78% of the atoms' spin on one Ti, it has 7 O at 2.05 to 3.00 Å, where Ba had 12 O at 2.75 to 2.95 Å (of which 5 O are now 3.10 to 3.63 Å away), and lies 0.9 Å off the site.", "The defect's own relaxation in HSE06 gained 0.05 eV at +1 and 0.26 eV at 0. With self-interaction taken out, the study in r²SCAN traps an electron 0.34 eV from the conduction-band bottom, at a charge of 0. Methods can differ by half an eV or more on such a carrier, even on one structure.", "Of that relaxation, 0.24 eV is the correction for the cell's size, mostly for the ions' polarisation beyond it. The motion and its forces are only those within the cell. By the forces that set off that motion, the phonons' mean energy is 74 meV, and so the Huang–Rhys factor is 13. That makes the band 0.64 eV wide at half its height in the cold, and 0.68 eV at 300 K. The two states' parabolas cross 1.6 eV up, which is the classical barrier to capture without light. Any error in HSE06's gap passes into these energies. Stiff modes rule the phonons' mean energy, so the Huang–Rhys factor is a lower bound. This hybrid's light, as it's calculated here, wasn't checked against measurement.", "Where Sc has a partly filled d or f shell, its levels are less sure, since its starting structures and spins come from semilocal functionals, and a hybrid too can misplace such a shell. At a charge of −1 the extra electrons spread widely from each of the search's usual starting structures that settled in PBEsol, whose conduction band lies too low. So four distorted starting structures were relaxed again at a k-point where that band lies 0.08 eV higher. None gave a settled structure with those electrons localised in the gap. A DX centre isn't ruled out.", "In such a compound of Ti, HSE06's gap may be too wide as well as too narrow, and the levels' depths err with it."], "on DD-RSH-CAM": ["Our DFT code then relaxed the perfect cell and two of the defect's structures in DD-RSH-CAM, on the same lattice. The perfect cell's atoms moved by up to 0.04 Å, which gained 0.33 eV, and the defect's structures were given the same moves beforehand. The valence-band top and the gap of 5.19 eV are DD-RSH-CAM's by our DFT code for the crystal's own cell, whose atoms were relaxed likewise, but on a k-mesh and with its symmetry kept. That widened the gap by 0.26 eV. DD-RSH-CAM's share of exact exchange falls from 100% at short range to 19% at long range, which is the inverse of the crystal's electronic permittivity, and is half way between at 0.3 Å. Where a band edge is made of d levels whose shell isn't full, DD-RSH-CAM's gap can be far too wide: by 1 to 3 eV in the monoxides from MnO to NiO (Liu et al., 2020, J. Phys.: Condens. Matter 32, 015502). In our tests it is 0.7 eV too wide in TiO₂, whose shell is empty, and in LiCoO₂, whose cobalt has no moment, it is 6.5 eV where HSE06 gives 4.2.", "At each structure's end our DFT code searched for a lower electronic state, with the net spin free. The atoms were held in that search, so it can miss a state that is lower only once they have moved. For the states that count it found none more than 0.03 eV lower.", "With r²SCAN, VASP also relaxed the states that are stable or nearly so in a larger supercell, of 130 atoms whose images lie 12.7 Å apart, and corrected them likewise. That changed their energies by +0.04 eV at +1 and −0.03 eV at 0. DD-RSH-CAM wasn't run in that cell, and its energies at those charges are given the same changes. Any other charge takes the change of the nearest one that was repeated without a trapped carrier. Where its own electron is spread and not trapped, that state takes the change of the one without it.", "No negative state was found to be stable in the gap (but no starting structure put a second electron into the first one's distortion).", "Counting from the valence-band top, the study from r²SCAN's energies, in HSE06's gap of 4.0 eV, has (+1/0) at 3.62 eV. That puts (+1/0) 0.34 eV below HSE06's conduction-band bottom. That study's energy at a charge of 0 isn't plain r²SCAN's, whose self-interaction tends to spread a carrier. The trapped electron's energy is taken from its orbital, as calculated in the same structure without that carrier. Not all of that study's levels are settled.", "At a charge of +1, it has 7 O at 2.05 to 3.01 Å, where Ba had 12 O at 2.75 to 2.96 Å (of which 5 O are now 3.02 to 3.66 Å away), and lies 0.9 Å off the site. At a charge of 0, with one unpaired electron and 83% of the atoms' spin on one Ti, it has 7 O at 2.04 to 3.00 Å, where Ba had 12 O at 2.75 to 2.96 Å (of which 5 O are now 3.13 to 3.66 Å away), and lies 0.9 Å off the site.", "The defect's own relaxation in DD-RSH-CAM gained 0.08 eV at +1 and 0.53 eV at 0. With self-interaction taken out, the study in r²SCAN traps an electron 0.34 eV from the conduction-band bottom, at a charge of 0. Methods can differ by half an eV or more on such a carrier, even on one structure.", "Of that relaxation, 0.25 eV is the correction for the cell's size, mostly for the ions' polarisation beyond it. The motion and its forces are only those within the cell. By the forces that set off that motion, the phonons' mean energy is 74 meV, and so the Huang–Rhys factor is 16. That makes the band 0.69 eV wide at half its height in the cold, and 0.73 eV at 300 K. The two states' parabolas cross 1.6 eV up, which is the classical barrier to capture without light. Any error in DD-RSH-CAM's gap passes into these energies. Stiff modes rule the phonons' mean energy, so the Huang–Rhys factor is a lower bound. This hybrid's light, as it's calculated here, wasn't checked against measurement.", "Where Sc has a partly filled d or f shell, its levels are less sure, since its starting structures and spins come from semilocal functionals, and a hybrid too can misplace such a shell. At a charge of −1 the extra electrons spread widely from each of the search's usual starting structures that settled in PBEsol, whose conduction band lies too low. So four distorted starting structures were relaxed again at a k-point where that band lies 0.08 eV higher. None gave a settled structure with those electrons localised in the gap. A DX centre isn't ruled out."]}, "run_times": ["HSE06 single point, with a search for lower states, in our DFT code, 2 runs (60 atoms): 122 to 247 s each on 8 vCPUs (AMD EPYC, Intel Xeon).", "HSE06 relaxation, with a search for lower states, in our DFT code, 3 runs (60 atoms): 240 to 817 s each on 8 vCPUs (AMD EPYC).", "HSE06 band edges of the host in our DFT code (5 atoms): 7 s on 16 vCPUs (AMD EPYC).", "HSE06 relaxation of the host's own cell in our DFT code (5 atoms): 13 s on 8 vCPUs (AMD EPYC).", "HSE06 band edges of the host in our DFT code (5 atoms): 16 s on 8 vCPUs (Intel Xeon).", "DD-RSH-CAM single point, with a search for lower states, in our DFT code, 2 runs (60 atoms): 341 to 345 s each on 8 vCPUs (AMD EPYC, Intel Xeon).", "DD-RSH-CAM relaxation, with a search for lower states, in our DFT code, 3 runs (60 atoms): 403 to 2,580 s each on 8 vCPUs (AMD EPYC, Intel Xeon).", "DD-RSH-CAM band edges of the host in our DFT code (5 atoms): 13 s on 16 vCPUs (AMD EPYC).", "DD-RSH-CAM relaxation of the host's own cell in our DFT code (5 atoms): 23 s on 8 vCPUs (AMD EPYC).", "DD-RSH-CAM band edges of the host in our DFT code (5 atoms): 83 s on 8 vCPUs (Intel Xeon).", "HSE06 single point of a reference in our DFT code, 2 runs (1 to 2 atoms): 19 to 34 s each on 8 vCPUs (AMD EPYC).", "r²SCAN single point, with a search for lower states, in our DFT code, 3 runs (60 atoms): 25 to 138 s each on 8 vCPUs (AMD EPYC, Intel Xeon).", "r²SCAN single point of a reference in our DFT code, 2 runs (1 to 2 atoms): 2 to 11 s each on 8 vCPUs (AMD EPYC)."]}